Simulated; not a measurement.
{"formula": "V4MoMn3", "space_group": "P4/mmm", "property": "plasma frequency and Fermi velocity", "method": {"name": "r²SCAN", "program": "The DFT code and BoltzTraP2 26.3.1", "known_error": "In our tests on 28 metals, its plasma frequencies missed the measured ones by 13% in the median and were mostly too high, most of all in the magnets Fe and FeSn, at 1.7 and 2.6 times the measured."}, "notes": ["BoltzTraP2 interpolated the bands from 272 irreducible k-points. The sums over the Fermi surface are at 300 K, without spin–orbit coupling. The plasma frequency is Drude's, unscreened. All electrons are taken to have one mean free path λ, which isn't calculated. Correlations that make electrons heavier are left out.", "These are the figures of the magnetic order that is given, and can change much with that order.", "The remaining notes are on the crystal's structure and ground state.", "r²SCAN can give a metal moments that are too large, or that the real one lacks, and can choose the wrong order.", "r²SCAN's large moments on V made several metals' volumes over 5% too large in our tests."], "structure": {"cell": {"a": 3.01, "c": 11.96}, "sites": [["V", "2g", 0, 0, 0.1271], ["V", "2g", 0, 0, 0.3758], ["Mo", "1c", 0.5, 0.5, 0], ["Mn", "1d", 0.5, 0.5, 0.5], ["Mn", "2h", 0.5, 0.5, 0.2549]], "relaxed_in": "r²SCAN", "starting_structure": "a calculated one from the Alexandria database"}, "values": {"plasma_frequency_eV": 3.32, "rms_fermi_velocity_1e5_m_per_s": 3.79, "resistivity_times_mean_free_path_1e-16_ohm_m2": 18.8, "lowest_plasma_frequency_eV": 0.6, "highest_plasma_frequency_eV": 4.04, "resistivity_times_mean_free_path_along_best_axis_1e-16_ohm_m2": 12.8, "resistivity_times_mean_free_path_along_worst_axis_1e-16_ohm_m2": 334}, "ground_state": {"method": "r²SCAN", "program": "dft", "energy_above_hull_meV_per_atom": 19, "magnetic_order": "antiferromagnetic"}, "notes_on_the_results": {"notes": ["The plasma frequency is 4.04 eV in the ab plane and 0.60 along c, with a root mean square of 3.32. On their own k-mesh, these sums have 0.40 states per eV and atom at the Fermi level.", "The resistivity times λ is 12.8 × 10⁻¹⁶ Ω m² in the ab plane and 334 along c, with a harmonic mean of 18.8."]}, "run_times": {"this_property": ["r²SCAN single point with band energies, 5 runs (16 atoms, 512 k-points, spin-polarised): from 34 s (bands at 55 k-points) to 1.7 min (bands at 320 k-points) on 16 vCPUs, summing to 5.3 min.", "BoltzTraP2, band interpolation and Boltzmann transport, 3 runs (16 atoms, 28 bands): from 8 s (55 irreducible k-points) to 11 s (272 irreducible k-points) on 4 vCPUs (AMD EPYC), summing to 27 s.", "Together these used 87 vCPU-minutes."]}}